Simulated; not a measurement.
{"formula": "BaAg2SnSe2S2", "space_group": "C2", "property": "Seebeck coefficient against doping and temperature", "of": {"carriers": "electrons"}, "method": {"name": "Boltzmann equation at a constant relaxation time, on r²SCAN's bands with spin–orbit coupling and without rVV10", "program": "The DFT code and BoltzTraP2 26.3.1", "known_error": "In our tests on 18 doped crystals with gaps under 1 eV in r²SCAN, it missed 76 measured coefficients by 24 μV/K in the median, and nine in ten by under 100."}, "notes": ["BoltzTraP2 interpolated the bands from 197 k-points that symmetry leaves distinct, and misses further points near the edges by about 1 meV.", "The undoped values hang on the gap, and the coefficient above all on the assumption that electrons and holes have the same relaxation time. At 300 and 600 K they hold only for a perfect crystal, since a real one's defects can outnumber so few carriers. At 300 K the coefficient can be tens of μV/K off, since the sums count no state over 18 kT from the Fermi level.", "Each mass is that of one parabolic band with as many electrons and the same conductivity or Seebeck coefficient. Those are of the electrons alone, and count the undoped crystal's own among them.", "The values without an axis are for grains of all orientations side by side. In so low a symmetry the axes are the conductivity's principal ones, which are found anew at each doping and temperature.", "While one sign of carrier conducts, the coefficient depends on how the relaxation time changes with energy, and not on its length. The second set of values has scattering in proportion to the density of states, which in doped crystals missed measurements by more, nearly always falling short, and sometimes had the wrong sign.", "Doping only moves the Fermi level in the static crystal's bands, which is crude at 10²¹ per cm³. Phonon drag and polarons are left out, and whether the crystal can be so doped or so heated isn't calculated.", "The remaining notes are on the crystal's structure and ground state.", "r²SCAN+rVV10 puts Cu's and Ag's filled d levels too high, so such a compound's gap is typically 0.6 to 1.1 eV too narrow, and can close."], "caution": "Some of these results are doubtful; see the notes after them.", "structure": {"cell": {"a": 10.948, "b": 6.992, "c": 7.302, "beta": 131.35}, "sites": [["Ag", "4c", 0.1836, 0, 0.6673], ["Ba", "2a", 0, 0.9824, 0], ["Sn", "2b", 0, 0.5044, 0.5], ["Se", "4c", 0.17, 0.2899, 0.8713], ["S", "4c", 0.173, 0.6984, 0.4808]], "relaxed_in": "r²SCAN+rVV10", "starting_structure": "a calculated one from the Open Quantum Materials Database"}, "values": {"net_doping_per_cm3": [1e+18, 1e+19, 1e+20, 1e+21], "seebeck_coefficient_microvolt_per_K": {"300 K": [-341, -158, -45, null], "600 K": [-431, -242, -93, -60], "900 K": [-258, -304, -147, -73]}, "seebeck_coefficient_with_scattering_by_density_of_states_microvolt_per_K": {"300 K": [-288, -114, -15, null], "600 K": [-374, -186, -33, 82], "900 K": [-277, -234, -66, 67]}, "seebeck_coefficient_by_axis_microvolt_per_K": {"best conducting": {"300 K": [-342, -160, -46, null], "600 K": [-434, -244, -94, -53], "900 K": [-297, -306, -147, -67]}, "second": {"300 K": [-339, -157, -41, null], "600 K": [-425, -237, -85, -74], "900 K": [-179, -293, -138, -87]}, "third": {"300 K": [-340, -158, -47, null], "600 K": [-434, -245, -101, -55], "900 K": [-293, -314, -160, -67]}}, "conductivity_over_relaxation_time_1e18_per_ohm_m_s": {"300 K": [0.093, 0.9, 7.4, null], "600 K": [0.085, 0.82, 6.7, 25], "900 K": [0.12, 0.68, 5.4, 21]}, "conductivity_over_relaxation_time_by_axis_1e18_per_ohm_m_s": {"best conducting": {"300 K": [0.13, 1.3, 11, null], "600 K": [0.12, 1.2, 9.9, 35], "900 K": [0.17, 0.98, 7.9, 30]}, "second": {"300 K": [0.088, 0.85, 6.6, null], "600 K": [0.079, 0.76, 5.9, 23], "900 K": [0.12, 0.61, 4.6, 19]}, "third": {"300 K": [0.059, 0.57, 4.8, null], "600 K": [0.054, 0.53, 4.4, 17], "900 K": [0.077, 0.45, 3.6, 14]}}, "undoped_seebeck_coefficient_microvolt_per_K": {"300 K": -182, "600 K": -89, "900 K": -32}, "undoped_seebeck_coefficient_with_scattering_by_density_of_states_microvolt_per_K": {"300 K": -455, "600 K": -239, "900 K": -134}, "undoped_seebeck_coefficient_by_axis_microvolt_per_K": {"best conducting": {"300 K": -308, "600 K": -169, "900 K": -97}, "second": {"300 K": 10, "600 K": 36, "900 K": 74}, "third": {"300 K": -261, "600 K": -142, "900 K": -85}}, "undoped_conductivity_over_relaxation_time_1e18_per_ohm_m_s": {"300 K": 9.7e-06, "600 K": 0.0082, "900 K": 0.098}, "undoped_conductivity_over_relaxation_time_by_axis_1e18_per_ohm_m_s": {"best conducting": {"300 K": 1.3e-05, "600 K": 0.011, "900 K": 0.13}, "second": {"300 K": 1.1e-05, "600 K": 0.0089, "900 K": 0.11}, "third": {"300 K": 5.9e-06, "600 K": 0.0049, "900 K": 0.06}}, "undoped_carriers_of_each_sign_per_cm3": {"300 K": 61000000000000.0, "600 K": 5.6e+16, "900 K": 7.8e+17}, "fermi_level_above_the_conduction_band_bottom_eV": {"300 K": [-0.04, 0.04, 0.22, null], "600 K": [-0.13, 0.0, 0.2, 0.47], "900 K": [-0.23, -0.07, 0.15, 0.43]}, "conductivity_mass_in_electron_masses": {"300 K": [0.3, 0.31, 0.38, null], "600 K": [0.33, 0.34, 0.42, 1.1], "900 K": [0.41, 0.42, 0.52, 1.3]}, "seebeck_mass_in_electron_masses": {"300 K": [0.3, 0.31, 0.32, null], "600 K": [0.32, 0.32, 0.36, 1.0], "900 K": [0.36, 0.37, 0.43, 0.84]}, "highest_power_factor_over_relaxation_time_1e10_W_per_m_K2_s": {"300 K": 4.3, "600 K": 9.0, "900 K": 12}, "doping_at_that_power_factor_per_cm3": {"300 K": 8e+20, "600 K": 1e+21, "900 K": 5e+20}, "seebeck_coefficient_at_that_power_factor_microvolt_per_K": {"300 K": -41, "600 K": -61, "900 K": -93}, "with_a_coefficient_of_at_least_100_microvolt_per_K": {"highest_power_factor_over_relaxation_time_1e10_W_per_m_K2_s": {"300 K": 2.3, "600 K": 6.2, "900 K": 12}, "doping_at_that_power_factor_per_cm3": {"300 K": 2e+19, "600 K": 4e+19, "900 K": 3e+20}, "seebeck_coefficient_at_that_power_factor_microvolt_per_K": {"300 K": -130, "600 K": -137, "900 K": -101}}, "gap_of_these_bands_eV": 0.59}, "ground_state": {"method": "r²SCAN+rVV10", "program": "dft", "energy_above_hull_meV_per_atom": 5, "magnetic_order": "none"}, "notes_on_the_results": {"notes": ["The undoped crystal's own electrons and holes change the coefficient by 10 μV/K or more up to 10¹⁸ per cm³ at 900 K, and the second set's often at heavier doping and lower temperature too. Those values hang on the gap, and on giving electrons and holes the same relaxation time. r²SCAN usually makes a gap too narrow. HSE06 gives these bands a gap of 1.10 eV.", "The bands have a gap of 0.59 eV, against a gap of 0.59 eV without spin–orbit coupling.", "Within 0.3 eV of their bottom, the conduction bands have minima at Γ (one valley).", "A null Seebeck coefficient at one doping is where the Fermi level would lie over 0.5 eV beyond the gap, which wasn't calculated.", "The highest power factor is sought among the dopings of 10¹⁷ to 10²¹ per cm³ that give the coefficient the carriers' own sign, and leave the Fermi level within 0.5 eV of the gap. At 300 K it is still rising at one of those limits. At 300, 600 and 900 K its coefficient is under 100 μV/K in size, so the carriers' own conduction of heat would leave a poor thermoelectric."]}, "run_times": {"this_property": ["r²SCAN single point, 2 runs (8 atoms): 7 s (48 k-points) and 20 s (192 k-points) on 4 vCPUs (AMD EPYC).", "r²SCAN single point with band energies (8 atoms, 108 k-points, bands at 185 k-points): 18 s on 16 vCPUs (AMD EPYC).", "r²SCAN single point with band energies (8 atoms, 108 k-points, bands at 10 k-points): 19 s on 4 vCPUs (AMD EPYC).", "r²SCAN+SOC single point with band energies, 3 runs (8 atoms, 96 k-points): from 32 s (bands at 57 k-points) to 57 s (bands at 95 k-points) on 16 vCPUs (Intel Xeon), summing to 2.0 min.", "BoltzTraP2, band interpolation and Boltzmann transport (8 atoms, 4 bands, 197 irreducible k-points): 3 s on 4 vCPUs (Intel Xeon).", "BoltzTraP2, band interpolation and search for valleys (8 atoms, 4 bands, 197 irreducible k-points): 2 s on 4 vCPUs (Intel Xeon).", "Together these used 41 vCPU-minutes."]}}